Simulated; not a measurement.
{"material": "amorphous La₀.₆B₀.₄O₁.₅ on GaN", "family": "amorphous insulators on GaN and silicon carbide", "design": {"channel": "GaN", "host": "La", "guest": "B", "share": 0.4, "nitrogen": 0}, "what": "one periodic stack of amorphous La₀.₆B₀.₄O₁.₅ and GaN(0001), with two interfaces", "formula": "Ga120La25B17H18N120O72", "method": "Quenched from the melt with the learned potential PET-MAD, and partly relaxed in r²SCAN with the channel's inner planes held. The barriers use this stack's line-up, HSE06 edges for the channel, and dielectric-dependent PBE0 edges for the vibrating glass. The channel is two mirrored halves, whose backs are capped with hydrogen and face each other across a gap.", "check_against_measurements": {"summary": "Barriers for holes were compared with 18 photoemission values from three groups, mostly of simple oxides on GaN. A change of insulator within one group's values was 0.63 eV off, against 1.03 eV for predicting no change, but among the metal oxides alone it was hardly better than predicting no change. Barriers for electrons failed the same check (1.6 eV off, no better than no change), and oxynitrides, the interface's own dipole and the other properties are unchecked.", "properties": {"barrier for holes": {"bar": "missed, with an error in a change of 0.63 eV, where 0.5 was allowed and predicting no change gives 1.03", "least_change_taken_as_resolved": "0.65 eV"}}, "failed": {"barrier for electrons": "an error in a change of 1.63 eV, against a bar of 0.50 and 1.60 for predicting no change"}}, "known_limit": "Against 12 measured cases on GaN and SiC, ten of this method's conduction edges were within about 0.8 eV, as often high as low. MgO's was about 3 eV too low, and that of an oxide of Al and Ti 1.5 eV too high. So a change in the barrier for electrons between insulators was no better than predicting none.", "caveats": ["By our own rule, a cell is partly crystallised if its cations' strongest Bragg peak is over half a perfect crystal's. Glassy ones have 0.15 to 0.4 of it, and some lie between.", "The hybrid's gaps of these glasses can miss those of real films by about 2 eV either way. Silica's is 9.9 eV against a measured 8.9 (Afanas'ev and Stesmans, 2000), and MgO's barriers on GaN are 2.3 eV for holes and 0.1 for electrons, against a measured 1.2 and 2.8 (Supardan and colleagues, 2019)."], "against_photoemission": "This very pair wasn't compared. In the check's La₂O₃ on GaN, the barrier for holes is 0.97 eV below one group's measured value. This design may miss by another amount.", "quench_ps": 13.8, "partly_crystallised": false, "strongest_bragg_peak_of_the_cations": 0.194, "barriers_ev": {"electrons": 2.266, "holes": 0.984}, "r2scan_gap_at_one_k_point_ev": 2.408, "largest_force_left_ev_angstrom": 0.374, "structure_from_learned_potential": {"lattice_angstrom": [[9.567, 5.524, 0.0], [-9.567, 5.524, 0.0], [0.0, 0.0, 46.666]], "sites_fractional": [["Ga", 0.9974, 0.4984, 0.6005], ["Ga", 0.1641, 0.8304, 0.601], ["Ga", 0.0038, 0.9996, 0.6005], ["Ga", 0.1643, 0.3329, 0.6017], ["Ga", 0.3272, 0.6639, 0.6], ["Ga", 0.3341, 0.1642, 0.5999], ["Ga", 0.496, 0.4991, 0.603], ["Ga", 0.6625, 0.8298, 0.6019], ["Ga", 0.5061, 0.9993, 0.601], ["Ga", 0.6608, 0.3242, 0.5999], ["Ga", 0.8271, 0.661, 0.6009], ["Ga", 0.8317, 0.1683, 0.5995], ["N", 0.1621, 0.6646, 0.586], ["N", 0.3353, 0.9963, 0.5886], ["N", 0.1675, 0.1679, 0.5874], ["N", 0.3282, 0.498, 0.5877], ["N", 0.4961, 0.8293, 0.5875], ["N", 0.4977, 0.333, 0.5877], ["N", 0.662, 0.6651, 0.5876], ["N", 0.8339, 0.9986, 0.5893], ["N", 0.6649, 0.1616, 0.5849], ["N", 0.8288, 0.4936, 0.5879], ["N", 0.998, 0.8309, 0.5876], ["N", 1.0, 0.3335, 0.5873], ["Ga", 0.1662, 0.6664, 0.5449], ["Ga", 0.334, 0.9992, 0.5458], ["Ga", 0.1669, 0.1674, 0.5455], ["Ga", 0.3329, 0.4996, 0.5458], ["Ga", 0.4996, 0.8329, 0.5456], ["Ga", 0.4999, 0.3341, 0.5457], ["Ga", 0.6655, 0.6663, 0.5459], ["Ga", 0.8331, 0.9994, 0.5461], ["Ga", 0.6662, 0.166, 0.5444], ["Ga", 0.8329, 0.4991, 0.5457], ["Ga", 0.9998, 0.8327, 0.5456], ["Ga", 0.0006, 0.3339, 0.5454], ["N", 0.0, 0.5, 0.5319], ["N", 0.1667, 0.8333, 0.5319], ["N", 0.0, 0.0, 0.5319], ["N", 0.1667, 0.3333, 0.5319], ["N", 0.3333, 0.6667, 0.5319], ["N", 0.3333, 0.1667, 0.5319], ["N", 0.5, 0.5, 0.5319], ["N", 0.6667, 0.8333, 0.5319], ["N", 0.5, 0.0, 0.5319], ["N", 0.6667, 0.3333, 0.5319], ["N", 0.8333, 0.6667, 0.5319], ["N", 0.8333, 0.1667, 0.5319], ["Ga", 0.0, 0.5, 0.4899], ["Ga", 0.1667, 0.8333, 0.4899], ["Ga", 0.0, 0.0, 0.4899], ["Ga", 0.1667, 0.3333, 0.4899], ["Ga", 0.3333, 0.6667, 0.4899], ["Ga", 0.3333, 0.1667, 0.4899], ["Ga", 0.5, 0.5, 0.4899], ["Ga", 0.6667, 0.8333, 0.4899], ["Ga", 0.5, 0.0, 0.4899], ["Ga", 0.6667, 0.3333, 0.4899], ["Ga", 0.8333, 0.6667, 0.4899], ["Ga", 0.8333, 0.1667, 0.4899], ["N", 0.1667, 0.6667, 0.4762], ["N", 0.3333, 1.0, 0.4762], ["N", 0.1667, 0.1667, 0.4762], ["N", 0.3333, 0.5, 0.4762], ["N", 0.5, 0.8333, 0.4762], ["N", 0.5, 0.3333, 0.4762], ["N", 0.6667, 0.6667, 0.4762], ["N", 0.8333, 1.0, 0.4762], ["N", 0.6667, 0.1667, 0.4762], ["N", 0.8333, 0.5, 0.4762], ["N", 0.0, 0.8333, 0.4762], ["N", 1.0, 0.3333, 0.4762], ["Ga", 0.1667, 0.6667, 0.4343], ["Ga", 0.3333, 1.0, 0.4343], ["Ga", 0.1667, 0.1667, 0.4343], ["Ga", 0.3333, 0.5, 0.4343], ["Ga", 0.5, 0.8333, 0.4343], ["Ga", 0.5, 0.3333, 0.4343], ["Ga", 0.6667, 0.6667, 0.4343], ["Ga", 0.8333, 1.0, 0.4343], ["Ga", 0.6667, 0.1667, 0.4343], ["Ga", 0.8333, 0.5, 0.4343], ["Ga", 0.0, 0.8333, 0.4343], ["Ga", 1.0, 0.3333, 0.4343], ["N", 0.0, 0.5, 0.4206], ["N", 0.1667, 0.8333, 0.4206], ["N", 0.0, 0.0, 0.4206], ["N", 0.1667, 0.3333, 0.4206], ["N", 0.3333, 0.6667, 0.4206], ["N", 0.3333, 0.1667, 0.4206], ["N", 0.5, 0.5, 0.4206], ["N", 0.6667, 0.8333, 0.4206], ["N", 0.5, 0.0, 0.4206], ["N", 0.6667, 0.3333, 0.4206], ["N", 0.8333, 0.6667, 0.4206], ["N", 0.8333, 0.1667, 0.4206], ["Ga", 0.0, 0.5, 0.3786], ["Ga", 0.1667, 0.8333, 0.3786], ["Ga", 0.0, 0.0, 0.3786], ["Ga", 0.1667, 0.3333, 0.3786], ["Ga", 0.3333, 0.6667, 0.3786], ["Ga", 0.3333, 0.1667, 0.3786], ["Ga", 0.5, 0.5, 0.3786], ["Ga", 0.6667, 0.8333, 0.3786], ["Ga", 0.5, 0.0, 0.3786], ["Ga", 0.6667, 0.3333, 0.3786], ["Ga", 0.8333, 0.6667, 0.3786], ["Ga", 0.8333, 0.1667, 0.3786], ["N", 0.1667, 0.6667, 0.3649], ["N", 0.3333, 1.0, 0.3649], ["N", 0.1667, 0.1667, 0.3649], ["N", 0.3333, 0.5, 0.3649], ["N", 0.5, 0.8333, 0.3649], ["N", 0.5, 0.3333, 0.3649], ["N", 0.6667, 0.6667, 0.3649], ["N", 0.8333, 1.0, 0.3649], ["N", 0.6667, 0.1667, 0.3649], ["N", 0.8333, 0.5, 0.3649], ["N", 0.0, 0.8333, 0.3649], ["N", 1.0, 0.3333, 0.3649], ["H", 0.3333, 1.0, 0.3431], ["H", 0.1667, 0.1667, 0.3431], ["H", 0.3333, 0.5, 0.3431], ["H", 0.5, 0.8333, 0.3431], ["H", 0.6667, 0.6667, 0.3431], ["H", 0.6667, 0.1667, 0.3431], ["H", 0.8333, 0.5, 0.3431], ["H", 0.0, 0.8333, 0.3431], ["H", 1.0, 0.3333, 0.3431], ["Ga", 0.0016, 0.5096, 0.9989], ["Ga", 0.1666, 0.8365, 0.0095], ["Ga", 0.0075, 0.0023, 0.9963], ["Ga", 0.1673, 0.3349, 0.0074], ["Ga", 0.3359, 0.6666, 0.9992], ["Ga", 0.3421, 0.1748, 0.9981], ["Ga", 0.5033, 0.5027, 0.0003], ["Ga", 0.6684, 0.8338, 0.9988], ["Ga", 0.4861, 0.9879, 0.0013], ["Ga", 0.6722, 0.323, 0.0006], ["Ga", 0.8286, 0.6622, 0.999], ["Ga", 0.8402, 0.1666, 0.9993], ["N", 0.1708, 0.6703, 0.0146], ["N", 0.3312, 0.0067, 0.0153], ["N", 0.1704, 0.1681, 0.0128], ["N", 0.3347, 0.5007, 0.0145], ["N", 0.4998, 0.8286, 0.0142], ["N", 0.5079, 0.3359, 0.0135], ["N", 0.6674, 0.669, 0.0142], ["N", 0.8414, 0.0001, 0.0127], ["N", 0.6643, 0.1525, 0.0139], ["N", 0.8332, 0.4986, 0.0139], ["N", 0.9966, 0.8322, 0.0133], ["N", 0.0018, 0.3404, 0.0134], ["Ga", 0.1672, 0.6647, 0.0567], ["Ga", 0.3357, 0.0033, 0.0572], ["Ga", 0.1669, 0.1643, 0.0557], ["Ga", 0.3356, 0.5019, 0.0566], ["Ga", 0.5009, 0.8327, 0.0556], ["Ga", 0.5016, 0.3341, 0.0552], ["Ga", 0.6668, 0.6675, 0.0555], ["Ga", 0.8341, 0.9995, 0.0546], ["Ga", 0.6666, 0.1648, 0.0556], ["Ga", 0.8329, 0.5001, 0.0554], ["Ga", 0.9963, 0.833, 0.0561], ["Ga", 0.9981, 0.334, 0.0562], ["N", 0.0, 0.5, 0.0694], ["N", 0.1667, 0.8333, 0.0694], ["N", 0.0, 0.0, 0.0694], ["N", 0.1667, 0.3333, 0.0694], ["N", 0.3333, 0.6667, 0.0694], ["N", 0.3333, 0.1667, 0.0694], ["N", 0.5, 0.5, 0.0694], ["N", 0.6667, 0.8333, 0.0694], ["N", 0.5, 0.0, 0.0694], ["N", 0.6667, 0.3333, 0.0694], ["N", 0.8333, 0.6667, 0.0694], ["N", 0.8333, 0.1667, 0.0694], ["Ga", 0.0, 0.5, 0.1113], ["Ga", 0.1667, 0.8333, 0.1113], ["Ga", 0.0, 0.0, 0.1113], ["Ga", 0.1667, 0.3333, 0.1113], ["Ga", 0.3333, 0.6667, 0.1113], ["Ga", 0.3333, 0.1667, 0.1113], ["Ga", 0.5, 0.5, 0.1113], ["Ga", 0.6667, 0.8333, 0.1113], ["Ga", 0.5, 0.0, 0.1113], ["Ga", 0.6667, 0.3333, 0.1113], ["Ga", 0.8333, 0.6667, 0.1113], ["Ga", 0.8333, 0.1667, 0.1113], ["N", 0.1667, 0.6667, 0.125], ["N", 0.3333, 1.0, 0.125], ["N", 0.1667, 0.1667, 0.125], ["N", 0.3333, 0.5, 0.125], ["N", 0.5, 0.8333, 0.125], ["N", 0.5, 0.3333, 0.125], ["N", 0.6667, 0.6667, 0.125], ["N", 0.8333, 1.0, 0.125], ["N", 0.6667, 0.1667, 0.125], ["N", 0.8333, 0.5, 0.125], ["N", 0.0, 0.8333, 0.125], ["N", 1.0, 0.3333, 0.125], ["Ga", 0.1667, 0.6667, 0.167], ["Ga", 0.3333, 1.0, 0.167], ["Ga", 0.1667, 0.1667, 0.167], ["Ga", 0.3333, 0.5, 0.167], ["Ga", 0.5, 0.8333, 0.167], ["Ga", 0.5, 0.3333, 0.167], ["Ga", 0.6667, 0.6667, 0.167], ["Ga", 0.8333, 1.0, 0.167], ["Ga", 0.6667, 0.1667, 0.167], ["Ga", 0.8333, 0.5, 0.167], ["Ga", 0.0, 0.8333, 0.167], ["Ga", 1.0, 0.3333, 0.167], ["N", 0.0, 0.5, 0.1807], ["N", 0.1667, 0.8333, 0.1807], ["N", 0.0, 0.0, 0.1807], ["N", 0.1667, 0.3333, 0.1807], ["N", 0.3333, 0.6667, 0.1807], ["N", 0.3333, 0.1667, 0.1807], ["N", 0.5, 0.5, 0.1807], ["N", 0.6667, 0.8333, 0.1807], ["N", 0.5, 0.0, 0.1807], ["N", 0.6667, 0.3333, 0.1807], ["N", 0.8333, 0.6667, 0.1807], ["N", 0.8333, 0.1667, 0.1807], ["Ga", 0.0, 0.5, 0.2226], ["Ga", 0.1667, 0.8333, 0.2226], ["Ga", 0.0, 0.0, 0.2226], ["Ga", 0.1667, 0.3333, 0.2226], ["Ga", 0.3333, 0.6667, 0.2226], ["Ga", 0.3333, 0.1667, 0.2226], ["Ga", 0.5, 0.5, 0.2226], ["Ga", 0.6667, 0.8333, 0.2226], ["Ga", 0.5, 0.0, 0.2226], ["Ga", 0.6667, 0.3333, 0.2226], ["Ga", 0.8333, 0.6667, 0.2226], ["Ga", 0.8333, 0.1667, 0.2226], ["N", 0.1667, 0.6667, 0.2363], ["N", 0.3333, 1.0, 0.2363], ["N", 0.1667, 0.1667, 0.2363], ["N", 0.3333, 0.5, 0.2363], ["N", 0.5, 0.8333, 0.2363], ["N", 0.5, 0.3333, 0.2363], ["N", 0.6667, 0.6667, 0.2363], ["N", 0.8333, 1.0, 0.2363], ["N", 0.6667, 0.1667, 0.2363], ["N", 0.8333, 0.5, 0.2363], ["N", 0.0, 0.8333, 0.2363], ["N", 1.0, 0.3333, 0.2363], ["H", 0.3333, 1.0, 0.2582], ["H", 0.1667, 0.1667, 0.2582], ["H", 0.3333, 0.5, 0.2582], ["H", 0.5, 0.8333, 0.2582], ["H", 0.6667, 0.6667, 0.2582], ["H", 0.6667, 0.1667, 0.2582], ["H", 0.8333, 0.5, 0.2582], ["H", 0.0, 0.8333, 0.2582], ["H", 1.0, 0.3333, 0.2582], ["La", 0.9675, 0.3769, 0.9286], ["La", 0.1621, 0.9374, 0.746], ["O", 0.9675, 0.502, 0.7147], ["O", 0.5851, 0.5066, 0.8116], ["La", 0.5157, 0.9009, 0.7976], ["O", 0.1918, 0.3932, 0.6895], ["O", 0.3384, 0.1217, 0.7212], ["O", 0.3424, 0.7007, 0.7715], ["La", 0.8682, 0.6986, 0.805], ["La", 0.4848, 0.2134, 0.6818], ["La", 0.3763, 0.1954, 0.8098], ["O", 0.8455, 0.4613, 0.798], ["La", 0.9386, 0.3452, 0.6779], ["B", 0.2285, 0.8821, 0.8121], ["B", 0.8439, 0.2059, 0.7464], ["O", 0.9371, 0.2702, 0.7685], ["O", 0.3095, 0.9459, 0.7882], ["O", 0.2704, 0.9445, 0.9024], ["La", 0.9198, 0.7925, 0.6722], ["O", 0.6775, 0.648, 0.6967], ["O", 0.0644, 0.1084, 0.7323], ["O", 0.9339, 0.8583, 0.7672], ["O", 0.2094, 0.1409, 0.7791], ["O", 0.9672, 0.74, 0.8993], ["B", 0.5849, 0.4863, 0.7829], ["O", 0.5998, 0.1743, 0.9054], ["O", 0.9006, 0.2316, 0.8813], ["O", 0.6041, 0.0894, 0.8259], ["O", 0.1494, 0.7842, 0.6404], ["O", 0.6247, 0.2946, 0.862], ["La", 0.1018, 0.6942, 0.865], ["O", 0.0651, 0.4799, 0.8375], ["B", 0.6789, 0.1735, 0.6489], ["O", 0.6873, 0.436, 0.7028], ["O", 0.0186, 0.551, 0.9607], ["O", 0.6909, 0.5915, 0.7666], ["O", 0.813, 0.6545, 0.6391], ["O", 0.5041, 0.3594, 0.7699], ["O", 0.8695, 0.1793, 0.9606], ["B", 0.5802, 0.9034, 0.6561], ["O", 0.7161, 0.1923, 0.7466], ["La", 0.7595, 0.4147, 0.749], ["B", 0.3516, 0.5961, 0.7572], ["B", 0.9619, 0.0482, 0.8449], ["O", 0.7101, 0.9227, 0.7776], ["O", 0.7896, 0.4072, 0.9005], ["O", 0.3061, 0.6417, 0.9608], ["La", 0.9691, 0.0734, 0.7845], ["O", 0.4238, 0.9403, 0.9639], ["O", 0.6904, 0.1952, 0.679], ["La", 0.2465, 0.1513, 0.9214], ["La", 0.4535, 0.0037, 0.8712], ["O", 0.3173, 0.2949, 0.8459], ["O", 0.0353, 0.5341, 0.6411], ["B", 0.1586, 0.6647, 0.6418], ["O", 0.8694, 0.9475, 0.7048], ["O", 0.8145, 0.2056, 0.6374], ["O", 0.618, 0.2533, 0.6366], ["B", 0.179, 0.1074, 0.6504], ["La", 0.5463, 0.475, 0.8624], ["B", 0.4211, 0.7222, 0.8711], ["La", 0.297, 0.3103, 0.7346], ["O", 0.7193, 0.6394, 0.897], ["O", 0.8483, 0.6268, 0.8562], ["O", 0.5687, 0.0131, 0.6409], ["O", 0.4936, 0.5101, 0.9616], ["O", 0.4011, 0.5873, 0.871], ["O", 0.6347, 0.8316, 0.6413], ["La", 0.6364, 0.4369, 0.9388], ["La", 0.2115, 0.7671, 0.938], ["O", 0.0494, 0.01, 0.6406], ["O", 0.4479, 0.3717, 0.9058], ["O", 0.4716, 0.4218, 0.6979], ["O", 0.2511, 0.4606, 0.7647], ["O", 0.1274, 0.3156, 0.6414], ["O", 0.0547, 0.751, 0.7081], ["La", 0.7, 0.7851, 0.7395], ["O", 0.1136, 0.7488, 0.8115], ["O", 0.6929, 0.2939, 0.9626], ["O", 0.3669, 0.1975, 0.9597], ["O", 0.0172, 0.6486, 0.7543], ["B", 0.8774, 0.1011, 0.8877], ["O", 0.2861, 0.6677, 0.6399], ["La", 0.8425, 0.845, 0.9316], ["O", 0.808, 0.6598, 0.9604], ["B", 0.1778, 0.3059, 0.6676], ["O", 0.0453, 0.9988, 0.9576], ["O", 0.17, 0.3347, 0.9148], ["O", 0.7786, 0.0095, 0.9053], ["B", 0.9443, 0.0717, 0.7182], ["O", 0.9447, 0.9378, 0.8295], ["B", 0.6156, 0.5052, 0.6991], ["La", 0.8143, 0.295, 0.8328], ["O", 0.9751, 0.1671, 0.8314], ["O", 0.8855, 0.1609, 0.7211], ["B", 0.8446, 0.6664, 0.8844], ["O", 0.2658, 0.9534, 0.8376], ["O", 0.9695, 0.0568, 0.8752], ["O", 0.5311, 0.8618, 0.6823], ["O", 0.6722, 0.8552, 0.9597], ["B", 0.0177, 0.6357, 0.7247], ["La", 0.0981, 0.5317, 0.7871], ["La", 0.1596, 0.3605, 0.864], ["O", 0.4618, 0.4931, 0.6406], ["B", 0.6753, 0.2942, 0.8895], ["O", 0.1912, 0.1895, 0.6743], ["La", 0.4394, 0.615, 0.6748], ["La", 0.3795, 0.5525, 0.9256], ["O", 0.1458, 0.5888, 0.9028], ["La", 0.6413, 0.0461, 0.942], ["O", 0.4466, 0.7952, 0.8967], ["O", 0.4096, 0.7838, 0.8461], ["O", 0.4491, 0.6185, 0.7367], ["O", 0.3033, 0.1313, 0.6396]]}, "structure_after_r2scan": {"lattice_angstrom": [[9.567, 5.524, 0.0], [-9.567, 5.524, 0.0], [0.0, 0.0, 46.666]], "sites_fractional": [["Ga", 0.9982, 0.4988, 0.6003], ["Ga", 0.165, 0.8314, 0.601], ["Ga", 0.0046, 0.9997, 0.6009], ["Ga", 0.1649, 0.3329, 0.6013], ["Ga", 0.3282, 0.6639, 0.6001], ["Ga", 0.3353, 0.1642, 0.6006], ["Ga", 0.4965, 0.4992, 0.6028], ["Ga", 0.6632, 0.8298, 0.6019], ["Ga", 0.5074, 0.9994, 0.6019], ["Ga", 0.6611, 0.3237, 0.6009], ["Ga", 0.8274, 0.6606, 0.601], ["Ga", 0.8329, 0.1693, 0.6001], ["N", 0.1632, 0.6652, 0.5859], ["N", 0.3369, 0.9968, 0.5887], ["N", 0.1687, 0.1675, 0.5874], ["N", 0.3288, 0.4985, 0.5873], ["N", 0.497, 0.83, 0.5876], ["N", 0.4986, 0.3326, 0.588], ["N", 0.6627, 0.6654, 0.5874], ["N", 0.835, 0.9993, 0.5894], ["N", 0.6653, 0.1615, 0.5853], ["N", 0.8288, 0.4929, 0.588], ["N", 0.9987, 0.831, 0.5876], ["N", 0.0003, 0.3339, 0.587], ["Ga", 0.1664, 0.6665, 0.545], ["Ga", 0.3344, 0.9994, 0.5461], ["Ga", 0.1671, 0.1673, 0.5456], ["Ga", 0.3329, 0.4997, 0.5458], ["Ga", 0.4996, 0.8332, 0.5458], ["Ga", 0.5, 0.334, 0.546], ["Ga", 0.6656, 0.6663, 0.546], ["Ga", 0.8334, 0.9997, 0.5463], ["Ga", 0.6661, 0.1659, 0.5448], ["Ga", 0.8326, 0.4988, 0.5459], ["Ga", 0.9998, 0.8328, 0.5458], ["Ga", 0.0005, 0.3338, 0.5455], ["N", 0.0, 0.5, 0.5319], ["N", 0.1667, 0.8333, 0.5319], ["N", 0.0, 0.0, 0.5319], ["N", 0.1667, 0.3333, 0.5319], ["N", 0.3333, 0.6667, 0.5319], ["N", 0.3333, 0.1667, 0.5319], ["N", 0.5, 0.5, 0.5319], ["N", 0.6667, 0.8333, 0.5319], ["N", 0.5, 0.0, 0.5319], ["N", 0.6667, 0.3333, 0.5319], ["N", 0.8333, 0.6667, 0.5319], ["N", 0.8333, 0.1667, 0.5319], ["Ga", 0.0, 0.5, 0.4899], ["Ga", 0.1667, 0.8333, 0.4899], ["Ga", 0.0, 0.0, 0.4899], ["Ga", 0.1667, 0.3333, 0.4899], ["Ga", 0.3333, 0.6667, 0.4899], ["Ga", 0.3333, 0.1667, 0.4899], ["Ga", 0.5, 0.5, 0.4899], ["Ga", 0.6667, 0.8333, 0.4899], ["Ga", 0.5, 0.0, 0.4899], ["Ga", 0.6667, 0.3333, 0.4899], ["Ga", 0.8333, 0.6667, 0.4899], ["Ga", 0.8333, 0.1667, 0.4899], ["N", 0.1667, 0.6667, 0.4762], ["N", 0.3333, 1.0, 0.4762], ["N", 0.1667, 0.1667, 0.4762], ["N", 0.3333, 0.5, 0.4762], ["N", 0.5, 0.8333, 0.4762], ["N", 0.5, 0.3333, 0.4762], ["N", 0.6667, 0.6667, 0.4762], ["N", 0.8333, 1.0, 0.4762], ["N", 0.6667, 0.1667, 0.4762], ["N", 0.8333, 0.5, 0.4762], ["N", 0.0, 0.8333, 0.4762], ["N", 1.0, 0.3333, 0.4762], ["Ga", 0.1667, 0.6667, 0.4343], ["Ga", 0.3333, 1.0, 0.4343], ["Ga", 0.1667, 0.1667, 0.4343], ["Ga", 0.3333, 0.5, 0.4343], ["Ga", 0.5, 0.8333, 0.4343], ["Ga", 0.5, 0.3333, 0.4343], ["Ga", 0.6667, 0.6667, 0.4343], ["Ga", 0.8333, 1.0, 0.4343], ["Ga", 0.6667, 0.1667, 0.4343], ["Ga", 0.8333, 0.5, 0.4343], ["Ga", 0.0, 0.8333, 0.4343], ["Ga", 1.0, 0.3333, 0.4343], ["N", 0.0, 0.5, 0.4206], ["N", 0.1667, 0.8333, 0.4206], ["N", 0.0, 0.0, 0.4206], ["N", 0.1667, 0.3333, 0.4206], ["N", 0.3333, 0.6667, 0.4206], ["N", 0.3333, 0.1667, 0.4206], ["N", 0.5, 0.5, 0.4206], ["N", 0.6667, 0.8333, 0.4206], ["N", 0.5, 0.0, 0.4206], ["N", 0.6667, 0.3333, 0.4206], ["N", 0.8333, 0.6667, 0.4206], ["N", 0.8333, 0.1667, 0.4206], ["Ga", 0.0, 0.5, 0.3786], ["Ga", 0.1667, 0.8333, 0.3786], ["Ga", 0.0, 0.0, 0.3786], ["Ga", 0.1667, 0.3333, 0.3786], ["Ga", 0.3333, 0.6667, 0.3786], ["Ga", 0.3333, 0.1667, 0.3786], ["Ga", 0.5, 0.5, 0.3786], ["Ga", 0.6667, 0.8333, 0.3786], ["Ga", 0.5, 0.0, 0.3786], ["Ga", 0.6667, 0.3333, 0.3786], ["Ga", 0.8333, 0.6667, 0.3786], ["Ga", 0.8333, 0.1667, 0.3786], ["N", 0.1667, 0.6667, 0.3649], ["N", 0.3333, 1.0, 0.3649], ["N", 0.1667, 0.1667, 0.3649], ["N", 0.3333, 0.5, 0.3649], ["N", 0.5, 0.8333, 0.3649], ["N", 0.5, 0.3333, 0.3649], ["N", 0.6667, 0.6667, 0.3649], ["N", 0.8333, 1.0, 0.3649], ["N", 0.6667, 0.1667, 0.3649], ["N", 0.8333, 0.5, 0.3649], ["N", 0.0, 0.8333, 0.3649], ["N", 1.0, 0.3333, 0.3649], ["H", 0.3333, 1.0, 0.3431], ["H", 0.1667, 0.1667, 0.3431], ["H", 0.3333, 0.5, 0.3431], ["H", 0.5, 0.8333, 0.3431], ["H", 0.6667, 0.6667, 0.3431], ["H", 0.6667, 0.1667, 0.3431], ["H", 0.8333, 0.5, 0.3431], ["H", 0.0, 0.8333, 0.3431], ["H", 1.0, 0.3333, 0.3431], ["Ga", 0.0031, 0.5126, 0.9983], ["Ga", 0.1672, 0.8378, 0.0088], ["Ga", 0.0071, 0.0043, 0.9965], ["Ga", 0.1677, 0.3367, 0.0069], ["Ga", 0.3361, 0.6684, 0.9987], ["Ga", 0.342, 0.177, 0.9979], ["Ga", 0.5032, 0.5053, 0.9997], ["Ga", 0.6678, 0.8373, 0.9987], ["Ga", 0.4879, 0.9908, 0.0008], ["Ga", 0.6724, 0.3264, 0.9997], ["Ga", 0.8283, 0.664, 0.9983], ["Ga", 0.8411, 0.1698, 0.9988], ["N", 0.1719, 0.6721, 0.0146], ["N", 0.332, 0.0083, 0.015], ["N", 0.1705, 0.1698, 0.0131], ["N", 0.335, 0.5027, 0.0143], ["N", 0.4992, 0.8307, 0.0142], ["N", 0.5084, 0.3387, 0.0133], ["N", 0.6676, 0.6718, 0.0139], ["N", 0.8416, 0.0033, 0.0128], ["N", 0.6652, 0.1563, 0.0135], ["N", 0.834, 0.5009, 0.0136], ["N", 0.9971, 0.8336, 0.0132], ["N", 0.0027, 0.3427, 0.0134], ["Ga", 0.1674, 0.6651, 0.0563], ["Ga", 0.3356, 0.0034, 0.0567], ["Ga", 0.167, 0.1648, 0.0555], ["Ga", 0.3357, 0.5021, 0.0562], ["Ga", 0.5006, 0.8328, 0.0554], ["Ga", 0.5018, 0.3346, 0.0548], ["Ga", 0.6668, 0.6679, 0.0551], ["Ga", 0.8341, 0.0001, 0.0544], ["Ga", 0.6666, 0.1652, 0.0551], ["Ga", 0.8329, 0.5003, 0.055], ["Ga", 0.9963, 0.8329, 0.0557], ["Ga", 0.9982, 0.3343, 0.0558], ["N", 0.0, 0.5, 0.0694], ["N", 0.1667, 0.8333, 0.0694], ["N", 0.0, 0.0, 0.0694], ["N", 0.1667, 0.3333, 0.0694], ["N", 0.3333, 0.6667, 0.0694], ["N", 0.3333, 0.1667, 0.0694], ["N", 0.5, 0.5, 0.0694], ["N", 0.6667, 0.8333, 0.0694], ["N", 0.5, 0.0, 0.0694], ["N", 0.6667, 0.3333, 0.0694], ["N", 0.8333, 0.6667, 0.0694], ["N", 0.8333, 0.1667, 0.0694], ["Ga", 0.0, 0.5, 0.1113], ["Ga", 0.1667, 0.8333, 0.1113], ["Ga", 0.0, 0.0, 0.1113], ["Ga", 0.1667, 0.3333, 0.1113], ["Ga", 0.3333, 0.6667, 0.1113], ["Ga", 0.3333, 0.1667, 0.1113], ["Ga", 0.5, 0.5, 0.1113], ["Ga", 0.6667, 0.8333, 0.1113], ["Ga", 0.5, 0.0, 0.1113], ["Ga", 0.6667, 0.3333, 0.1113], ["Ga", 0.8333, 0.6667, 0.1113], ["Ga", 0.8333, 0.1667, 0.1113], ["N", 0.1667, 0.6667, 0.125], ["N", 0.3333, 1.0, 0.125], ["N", 0.1667, 0.1667, 0.125], ["N", 0.3333, 0.5, 0.125], ["N", 0.5, 0.8333, 0.125], ["N", 0.5, 0.3333, 0.125], ["N", 0.6667, 0.6667, 0.125], ["N", 0.8333, 1.0, 0.125], ["N", 0.6667, 0.1667, 0.125], ["N", 0.8333, 0.5, 0.125], ["N", 0.0, 0.8333, 0.125], ["N", 1.0, 0.3333, 0.125], ["Ga", 0.1667, 0.6667, 0.167], ["Ga", 0.3333, 1.0, 0.167], ["Ga", 0.1667, 0.1667, 0.167], ["Ga", 0.3333, 0.5, 0.167], ["Ga", 0.5, 0.8333, 0.167], ["Ga", 0.5, 0.3333, 0.167], ["Ga", 0.6667, 0.6667, 0.167], ["Ga", 0.8333, 1.0, 0.167], ["Ga", 0.6667, 0.1667, 0.167], ["Ga", 0.8333, 0.5, 0.167], ["Ga", 0.0, 0.8333, 0.167], ["Ga", 1.0, 0.3333, 0.167], ["N", 0.0, 0.5, 0.1807], ["N", 0.1667, 0.8333, 0.1807], ["N", 0.0, 0.0, 0.1807], ["N", 0.1667, 0.3333, 0.1807], ["N", 0.3333, 0.6667, 0.1807], ["N", 0.3333, 0.1667, 0.1807], ["N", 0.5, 0.5, 0.1807], ["N", 0.6667, 0.8333, 0.1807], ["N", 0.5, 0.0, 0.1807], ["N", 0.6667, 0.3333, 0.1807], ["N", 0.8333, 0.6667, 0.1807], ["N", 0.8333, 0.1667, 0.1807], ["Ga", 0.0, 0.5, 0.2226], ["Ga", 0.1667, 0.8333, 0.2226], ["Ga", 0.0, 0.0, 0.2226], ["Ga", 0.1667, 0.3333, 0.2226], ["Ga", 0.3333, 0.6667, 0.2226], ["Ga", 0.3333, 0.1667, 0.2226], ["Ga", 0.5, 0.5, 0.2226], ["Ga", 0.6667, 0.8333, 0.2226], ["Ga", 0.5, 0.0, 0.2226], ["Ga", 0.6667, 0.3333, 0.2226], ["Ga", 0.8333, 0.6667, 0.2226], ["Ga", 0.8333, 0.1667, 0.2226], ["N", 0.1667, 0.6667, 0.2363], ["N", 0.3333, 1.0, 0.2363], ["N", 0.1667, 0.1667, 0.2363], ["N", 0.3333, 0.5, 0.2363], ["N", 0.5, 0.8333, 0.2363], ["N", 0.5, 0.3333, 0.2363], ["N", 0.6667, 0.6667, 0.2363], ["N", 0.8333, 1.0, 0.2363], ["N", 0.6667, 0.1667, 0.2363], ["N", 0.8333, 0.5, 0.2363], ["N", 0.0, 0.8333, 0.2363], ["N", 1.0, 0.3333, 0.2363], ["H", 0.3333, 1.0, 0.2582], ["H", 0.1667, 0.1667, 0.2582], ["H", 0.3333, 0.5, 0.2582], ["H", 0.5, 0.8333, 0.2582], ["H", 0.6667, 0.6667, 0.2582], ["H", 0.6667, 0.1667, 0.2582], ["H", 0.8333, 0.5, 0.2582], ["H", 0.0, 0.8333, 0.2582], ["H", 1.0, 0.3333, 0.2582], ["La", 0.9632, 0.3878, 0.927], ["La", 0.1463, 0.9288, 0.7448], ["O", 0.9589, 0.4922, 0.7168], ["O", 0.5704, 0.5224, 0.8087], ["La", 0.494, 0.9008, 0.797], ["O", 0.1938, 0.4026, 0.6872], ["O", 0.3131, 0.1125, 0.7186], ["O", 0.3251, 0.7001, 0.7698], ["La", 0.8406, 0.7104, 0.802], ["La", 0.4821, 0.2087, 0.6833], ["La", 0.3542, 0.1885, 0.8068], ["O", 0.824, 0.4653, 0.798], ["La", 0.9463, 0.359, 0.6772], ["B", 0.1982, 0.8772, 0.8127], ["B", 0.7534, 0.1481, 0.7521], ["O", 0.8559, 0.2442, 0.7706], ["O", 0.2763, 0.9404, 0.7885], ["O", 0.2658, 0.9636, 0.9037], ["La", 0.9083, 0.7901, 0.6728], ["O", 0.6707, 0.6448, 0.6973], ["O", 0.0295, 0.1648, 0.7276], ["O", 0.9208, 0.8719, 0.7625], ["O", 0.1889, 0.1404, 0.7738], ["O", 0.9375, 0.7572, 0.8956], ["B", 0.5712, 0.4902, 0.7806], ["O", 0.6087, 0.186, 0.9029], ["O", 0.8912, 0.238, 0.8796], ["O", 0.5623, 0.1022, 0.8221], ["O", 0.1538, 0.7883, 0.6402], ["O", 0.6229, 0.3087, 0.8606], ["La", 0.06, 0.6871, 0.864], ["O", 0.0473, 0.4841, 0.8359], ["B", 0.6829, 0.1759, 0.65], ["O", 0.6815, 0.4325, 0.7044], ["O", 0.0241, 0.5599, 0.9606], ["O", 0.6751, 0.5882, 0.7628], ["O", 0.8111, 0.6504, 0.639], ["O", 0.4913, 0.3568, 0.7696], ["O", 0.8699, 0.1907, 0.9603], ["B", 0.5848, 0.9033, 0.6568], ["O", 0.6289, 0.1417, 0.7506], ["La", 0.7373, 0.394, 0.7511], ["B", 0.3274, 0.591, 0.7556], ["B", 0.9535, 0.0591, 0.8412], ["O", 0.6832, 0.8941, 0.7825], ["O", 0.79, 0.4245, 0.8985], ["O", 0.3104, 0.6456, 0.9602], ["La", 0.9514, 0.0823, 0.7807], ["O", 0.4299, 0.9489, 0.9634], ["O", 0.6981, 0.1987, 0.68], ["La", 0.2356, 0.158, 0.9214], ["La", 0.4383, 0.0156, 0.8699], ["O", 0.305, 0.2993, 0.843], ["O", 0.0378, 0.5381, 0.6407], ["B", 0.1621, 0.669, 0.6415], ["O", 0.8674, 0.9499, 0.7034], ["O", 0.8171, 0.2083, 0.6378], ["O", 0.618, 0.2516, 0.6375], ["B", 0.1787, 0.1082, 0.6505], ["La", 0.5315, 0.478, 0.8595], ["B", 0.4101, 0.7328, 0.8712], ["La", 0.2772, 0.3104, 0.7323], ["O", 0.6886, 0.6485, 0.8967], ["O", 0.808, 0.6408, 0.8539], ["O", 0.5712, 0.0123, 0.642], ["O", 0.4916, 0.5138, 0.9612], ["O", 0.3881, 0.5969, 0.8703], ["O", 0.6352, 0.8299, 0.6411], ["La", 0.63, 0.4405, 0.937], ["La", 0.2252, 0.7773, 0.9357], ["O", 0.0493, 0.0086, 0.6408], ["O", 0.4377, 0.3732, 0.9047], ["O", 0.4666, 0.4178, 0.698], ["O", 0.2217, 0.4573, 0.7631], ["O", 0.1232, 0.3164, 0.6402], ["O", 0.0391, 0.7385, 0.7067], ["La", 0.6752, 0.7915, 0.7381], ["O", 0.0809, 0.7459, 0.8113], ["O", 0.6884, 0.3004, 0.9615], ["O", 0.3606, 0.2023, 0.9597], ["O", 0.9972, 0.6502, 0.7539], ["B", 0.8737, 0.1092, 0.8857], ["O", 0.2887, 0.6703, 0.6398], ["La", 0.8364, 0.851, 0.9318], ["O", 0.8039, 0.6614, 0.9599], ["B", 0.1764, 0.3093, 0.6662], ["O", 0.0396, 0.0021, 0.9578], ["O", 0.1629, 0.3482, 0.913], ["O", 0.7826, 0.0179, 0.9047], ["B", 0.9018, 0.0643, 0.7193], ["O", 0.9414, 0.9513, 0.8256], ["B", 0.6105, 0.5022, 0.7002], ["La", 0.7926, 0.2884, 0.8288], ["O", 0.9587, 0.1752, 0.8279], ["O", 0.7834, 0.0623, 0.7339], ["B", 0.8111, 0.6826, 0.882], ["O", 0.2384, 0.9434, 0.8386], ["O", 0.9636, 0.0676, 0.8715], ["O", 0.5413, 0.8616, 0.6834], ["O", 0.6705, 0.8658, 0.96], ["B", 0.0, 0.6274, 0.7248], ["La", 0.0807, 0.5416, 0.7865], ["La", 0.1465, 0.3666, 0.8616], ["O", 0.4568, 0.4906, 0.6401], ["B", 0.6783, 0.3082, 0.8873], ["O", 0.1908, 0.1952, 0.6733], ["La", 0.4374, 0.6123, 0.6748], ["La", 0.3806, 0.5566, 0.924], ["O", 0.1279, 0.5996, 0.9008], ["La", 0.6436, 0.0586, 0.9404], ["O", 0.4265, 0.8011, 0.8973], ["O", 0.4131, 0.8025, 0.8463], ["O", 0.4231, 0.6088, 0.7349], ["O", 0.3035, 0.13, 0.6401]]}, "definitions": "The barrier for holes is the channel's valence edge less the insulator's, and that for electrons is the insulator's conduction edge less the channel's. By our own rule, the glass's valence edge passes over one filled level for every 20 anions, which in oxides usually puts it 0.2 to 0.7 eV under the highest, and with nitrogen can put it further. Its conduction edge passes over up to as many empty levels that are spread over fewer than ten atoms.", "run_times": ["r²SCAN and HSE06 on the channel's crystal (4 atoms): 11 s on 16 vCPUs (Intel Xeon).", "melt, quench and vibrations of the glass with PET-MAD, 6 runs (100 atoms): 2,052 to 2,520 s each on 4 vCPUs (AMD EPYC).", "r²SCAN relaxation of the glass in the DFT code, 6 runs (100 atoms): 241 to 827 s each on 16 vCPUs (AMD EPYC).", "levels of the glass in the DFT code, once with HSE06 and twice with dielectric-dependent PBE0, 6 runs (100 atoms): 228 to 467 s each on 16 vCPUs (AMD EPYC).", "melt and quench of the insulator on the channel with PET-MAD, 10 runs (282 atoms): 700 to 1,609 s each on 16 vCPUs (AMD EPYC, Intel Xeon).", "r²SCAN relaxation of the stack in the DFT code, 10 runs (372 atoms): 352 to 2,096 s each on 16 vCPUs (AMD EPYC, Intel Xeon)."]}